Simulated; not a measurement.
{"formula": "Pd5Pt2Au", "space_group": "C2/m", "property": "Mössbauer parameters", "of": {"nucleus": "197Au"}, "method": {"name": "r²SCAN", "program": "dft", "known_error": "Those of linear gold(I) were 11 to 38% too small, and those of square-planar gold(III) up to 1.9 mm/s off, most of all where the measured one is near zero. These runs use the DFT code's usual PAW data, as the ground state did."}, "notes": ["The hyperfine field rests on the calculated magnetic order, leaves out its orbital and dipolar parts, which can be as large, and isn't given as a value. It has hardly been tested at this nucleus, and may be several times off.", "Spin–orbit coupling is left out, which can move the gradients at and beside Pt and Au. In our tests it moved some heavy elements' by next to nothing, and Bi's in Bi₂Se₃ by over half.", "The gradients are those of the magnetic state, whose order, uneven filling of the orbitals or slight distortion can give a site a gradient or an asymmetry that the structure's symmetry forbids."], "caution": "The crystal's structure or ground state is in some doubt; see the notes after the results.", "values": {"sites": {"Au": {"isomer_shift_mm_per_s": null, "quadrupole_splitting_mm_per_s": -0.73, "Vzz_1e21_V_per_m2": -6.85, "asymmetry": 0.04, "Vzz_axis": "towards a neighbouring Pt", "contact_hyperfine_field_T": null}}}, "structure": {"cell": {"a": 7.31, "b": 4.697, "c": 7.319, "beta": 100.08}, "sites": [["Pd", "2a", 0, 0, 0], ["Pd", "4i", 0.1245, 0, 0.3726], ["Pd", "4i", 0.3747, 0, 0.1231], ["Pt", "4i", 0.2488, 0, 0.7531], ["Au", "2d", 0, 0.5, 0.5]], "relaxed_in": "r²SCAN", "starting_structure": "a calculated one from the Alexandria database"}, "ground_state": {"method": "r²SCAN", "program": "dft", "energy_above_hull_meV_per_atom": 81, "magnetic_order": "ferromagnetic", "kind_of_order_is_decided_in_this_method": false}, "notes_on_the_results": {"notes": ["The parameters are for atoms at rest. Velocities are for the γ ray of 77.3 keV. The splitting has the sign of eQVzz, for the ground level's tabulated quadrupole moment Q of +547 mb (Stone, IAEA, INDC(NDS)-0833, 2021).", "At Au the isomer shift comes out as +1.33 mm/s.", "At Au the calculation gives a contact hyperfine field of −15.8 T, counted as positive along the crystal's net spin moment.", "By Löwdin's projections in the DFT code, Au's d orbitals hold 9.67 electrons, and dxy + dx²−y² − (dxz + dyz)/2 − dz² is +0.03, with z along the axis of Vzz. These counts move charge from anions to cations, so they compare only between sites with like neighbours, and to about 0.03 electron. A positive imbalance makes Vzz more positive, but uneven p orbitals, which aren't counted, often outweigh it.", "The isomer shift is against a source in Pt, from the density at the nucleus by a straight line that is fitted to the measured shifts of 12 sites. It misses those by nearly a fifth of their range, so the shift isn't given as a value.", "The remaining notes are on the crystal's structure and ground state.", "The magnetic order is undecided, since the lowest states are too close to rank with confidence. DFT often gives a metal weak moments that the real one lacks, so this one's may not be real.", "Spin–orbit coupling takes the ground state's largest spin moment from 0.28 to 0.07 μB."]}, "run_times": {"this_property": ["r²SCAN single point with electric field gradients, 3 runs (8 atoms, 3,249 k-points, spin-polarised): 4.1 to 5.9 min each on 16 vCPUs (Intel Xeon), summing to 15 min.", "r²SCAN search for the lowest filling of the orbitals with electric field gradients (8 atoms, 3,249 k-points, spin-polarised): 4.3 min on 16 vCPUs (Intel Xeon).", "r²SCAN single point with electric field gradients on a coarser k-mesh as a check, 3 runs (8 atoms, 1,575 k-points, spin-polarised): 73 s to 3.8 min each on 16 vCPUs (Intel Xeon), summing to 7.1 min.", "r²SCAN search for the lowest filling of the orbitals with electric field gradients on a coarser k-mesh as a check (8 atoms, 1,575 k-points, spin-polarised): 78 s on 16 vCPUs (Intel Xeon).", "r²SCAN single point (8 atoms, 768 k-points, spin-polarised): 63 s on 16 vCPUs (AMD EPYC).", "Together these used 7.6 vCPU-hours."]}}